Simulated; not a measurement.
{"formula": "CaGeO3", "space_group": "Pnma", "property": "lattice thermal conductivity", "of": {"temperature_K": 300}, "method": {"name": "the phonons' Boltzmann equation with three-phonon, four-phonon and isotope scattering, and wave-like tunnelling between branches, on forces from r²SCAN", "program": "The DFT code, phono3py 4.13 and FourPhonon 1.3, with our own scripts for the force constants", "known_error": "In our test of r²SCAN near 300 K on 44 crystals that are bonded in three dimensions, it lay typically 13% above single crystals' measured values and 50% above polycrystals', and one in ten was off by a factor of 2."}, "notes": ["The crystal is taken as perfectly ordered, and any mixing of its elements on one kind of site, as in a solid solution, would usually lower the conductivity, and greatly if their masses differ widely.", "The conductivity is a mean over directions, for the perfect lattice as it is at 0 K, whether or not that survives to this temperature.", "The force constants were fitted to the forces in 70 randomly displaced supercells, with Born charges found by perturbation theory with r²SCAN.", "The strongest bonds set the cubic forces' share, which says little of a loosely held atom.", "The carriers' medians are weighted by the heat that each mode carries, and that of the free path needn't be the product of the other two. These medians follow whichever modes still carry the heat, so more scattering can raise them.", "Branches are counted from the lowest at each wavevector.", "The phonons' mesh has 405 wavevectors, and a listed mode's share of the heat is that of all its equivalent wavevectors together. The modes nearest Γ also stand for the longer waves that the mesh misses, so their shares, and those of the lowest frequencies, depend on the mesh.", "Tunnelling between branches is in the conductivity, and is left out of the shares of the heat and of the medians. Tunnelling isn't calculated again for any figure in grains, with one isotope or without four-phonon scattering.", "The grains' walls are taken to scatter every phonon.", "Wavevectors q are in the reciprocal axes of the conventional cell.", "The remaining notes are on the crystal's structure and ground state.", "A real form can lie above another if it is made at high pressure or temperature. DFT can also misrank two forms, as r²SCAN puts rutile above anatase, and hcp Co above bcc.", "The gap in r²SCAN is typically 20 to 30% too narrow, by our tests."], "structure": {"cell": {"a": 5.285, "b": 7.449, "c": 5.261}, "sites": [["Ca", "4c", 0.035, 0.25, 0.493], ["Ge", "4a", 0, 0, 0], ["O", "4c", 0.4882, 0.25, 0.5676], ["O", "8d", 0.2145, 0.5351, 0.7136]], "relaxed_in": "r²SCAN", "starting_structure": "a calculated one from the Materials Project"}, "values": {"conductivity_W_per_m_K": 8.8, "conductivity_by_axis_W_per_m_K": {"a": 8.8, "b": 9.2, "c": 8.4}, "isotopically_pure_conductivity_W_per_m_K": 8.9, "conductivity_in_100_nm_grains_W_per_m_K": 6.2, "lattice_thermal_diffusivity_mm2_per_s": 2.9, "isochoric_heat_capacity_MJ_per_m3_K": 3.05, "heat_carriers": {"median_free_path_nm": 32, "median_speed_km_per_s": 4.1, "median_lifetime_ps": 7.4, "percent_of_heat_capacity_that_carries_half_the_heat": 0.73}, "frequency_below_which_heat_is_carried_cm-1": {"50%": 95, "90%": 288}, "percent_of_heat_by_frequency_cm-1": {"0 to 50": 13, "50 to 100": 42, "100 to 150": 18, "150 to 200": 6, "200 to 250": 8, "250 to 300": 4, "300 to 350": 2, "350 to 400": 2, "400 to 450": 1, "over 450": 4}, "percent_of_heat_by_branch": {"1": 18, "2": 26, "3": 26, "4": 2, "5": 2, "6": 1, "7 to 60": 25}, "modes_that_carry_the_most_heat": [{"branch": 3, "at": "q = (0, 0, 1/9)", "equivalent_wavevectors": 2, "frequency_cm-1": 57, "speed_km_per_s": 7.9, "lifetime_ps": 28, "percent_of_heat": 3.5}, {"branch": 3, "at": "q = (1/9, 1/5, 0)", "equivalent_wavevectors": 4, "frequency_cm-1": 95, "speed_km_per_s": 8.1, "lifetime_ps": 13, "percent_of_heat": 3.5}, {"branch": 3, "at": "q = (1/9, 0, 0)", "equivalent_wavevectors": 2, "frequency_cm-1": 56, "speed_km_per_s": 7.7, "lifetime_ps": 28, "percent_of_heat": 3.3}, {"branch": 3, "at": "q = (1/9, 1/5, 1/9)", "equivalent_wavevectors": 8, "frequency_cm-1": 110, "speed_km_per_s": 7.7, "lifetime_ps": 7.5, "percent_of_heat": 3.1}, {"branch": 3, "at": "q = (0, 1/5, 1/9)", "equivalent_wavevectors": 4, "frequency_cm-1": 95, "speed_km_per_s": 8.0, "lifetime_ps": 10, "percent_of_heat": 2.8}, {"branch": 2, "at": "q = (1/9, 0, 0)", "equivalent_wavevectors": 2, "frequency_cm-1": 37, "speed_km_per_s": 5.3, "lifetime_ps": 48, "percent_of_heat": 2.7}, {"branch": 2, "at": "q = (1/9, 1/5, 1/9)", "equivalent_wavevectors": 8, "frequency_cm-1": 64, "speed_km_per_s": 4.6, "lifetime_ps": 17, "percent_of_heat": 2.6}, {"branch": 1, "at": "q = (1/9, 0, 1/9)", "equivalent_wavevectors": 4, "frequency_cm-1": 45, "speed_km_per_s": 4.3, "lifetime_ps": 36, "percent_of_heat": 2.4}], "heat_capacity_weighted_anharmonic_linewidth_percent_of_frequency": 2.1, "cubic_forces_at_classical_thermal_displacements_percent_of_harmonic": 14, "four_phonon_percent_of_heat_carrying_phonons_scattering": 7, "tunnelling_percent_of_conductivity": 9}, "ground_state": {"method": "r²SCAN", "program": "dft", "energy_above_hull_meV_per_atom": 65, "magnetic_order": "none"}, "notes_on_the_results": {"notes": ["The conductivity would be 7% higher without four-phonon scattering, and unchanged in the relaxation-time approximation.", "Our own correction for the longest sound waves, which phono3py's mesh samples poorly, gives 14% of the conductivity.", "A separate calculation of its harmonic spectrum, by frozen waves, found no imaginary mode at its own wavevectors.", "The remaining notes are on the crystal's structure and ground state.", "The crystal lies 65 meV per atom above another structure of this formula, one from the Materials Project in space group I4_1/a."]}, "run_times": {"this_property": ["Drawing of randomly displaced supercells: 3 s on 4 vCPUs (Intel Xeon).", "r²SCAN single point, 70 runs: from 6 s (80 atoms, 4 k-points) to 30 s (100 atoms, 2×2×2 k-mesh) on 16 vCPUs (AMD EPYC), summing to 14 min.", "r²SCAN single point, 4 runs (60 atoms, 6 k-points): 16 to 21 s each on 4 vCPUs (AMD EPYC), summing to 78 s.", "r²SCAN DFPT permittivity and Born charges with their ground state (20 atoms, 72 k-points, further k-points of its own for the field's response): 26 s on 16 vCPUs (AMD EPYC).", "phono3py and FourPhonon, phonon Boltzmann transport with three-phonon scattering and randomly sampled four-phonon processes, after a fit of force constants to given forces (20 atoms, 405 three-phonon q-points): 4.0 min on 16 vCPUs (AMD EPYC).", "Together these used 5.1 vCPU-hours."]}}